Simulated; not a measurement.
{"formula": "BaAu2AlGe", "space_group": "P4/nmm", "property": "optical response and colour of a metal", "method": {"name": "r²SCAN", "program": "dft", "known_error": "In our tests on 21 metals, its reflectance near 633 nm missed the measured one by 4 percentage points in the median, but by 19 to 28 in copper, TiN and AuAl₂, and in an earlier test by 38 in VN."}, "notes": ["The spectrum is that of independent particles, without local fields or spin–orbit coupling. The free electrons' damping isn't calculated, but taken as 0.1 eV. The transitions between bands are smeared by 0.1 eV, and their lifetimes, which would smooth peaks and dips, are left out.", "A reflectance is a flat surface's at normal incidence, and the colour is that of its mirror reflection in daylight. They and ε are means over polarisations. The film is free-standing and has that mean ε, and the sunlight is AM1.5G. The sphere is far smaller than the wavelength, and a value for a range is a mean over photon energy.", "r²SCAN puts the filled d bands of Au too high, so any transitions from them begin too low, in a true metal by some tenths of an eV.", "The lowest plasmon is taken as the first energy at which ε₁ rises through zero with an ε₂ under 2, or under 5 if that zero is sharp. The strongest peak of energy loss can lie far higher. Over 8 eV ε₁ often grazes zero, so the plasmon can be many eV wide, and another zero could have counted. Its energy hasn't been tested against measurement."], "structure": {"origin_choice": 2, "cell": {"a": 4.579, "c": 10.793}, "sites": [["Ba", "2c", 0.25, 0.25, 0.2422], ["Au", "2a", 0.75, 0.25, 0], ["Au", "2c", 0.25, 0.25, 0.6189], ["Al", "2b", 0.75, 0.25, 0.5], ["Ge", "2c", 0.25, 0.25, 0.8693]], "relaxed_in": "r²SCAN", "starting_structure": "a calculated one from the Open Quantum Materials Database"}, "values": {"unscreened_plasma_energy_of_free_electrons_eV": 4.57, "least_unscreened_plasma_energy_over_polarisations_eV": 4.28, "polarisation_of_plasmon_and_onset": "none, as they are those of the mean ε", "lowest_plasmon_eV": 11.66, "interband_onset_eV": null, "reflectance_percent": {"450 nm": 50, "550 nm": 55, "633 nm": 53, "650 nm": 52}, "permittivity_at_633_nm": {"ε1": 0.2, "ε2": 16}, "interband_ε2": {"0.5 eV": 45, "0.75 eV": 34, "1 eV": 21, "1.25 eV": 15, "1.5 eV": 18, "2 eV": 16, "3 eV": 11, "5 eV": 6.3}, "colour_CIELAB": {"L*": 78, "a*": -2, "b*": 4, "C*": 5}, "sunlight_absorbed_by_an_opaque_piece_percent": 41, "daylight_through_a_10_nm_film_percent": 28, "width_of_hyperbolic_range_eV": 0.0, "absorption_of_a_small_sphere_in_water_um2_per_um3": {"400 to 700 nm": 20, "700 to 1350 nm": 7.0}, "mean_interband_ε2_from_800_to_2500_nm": 25}, "ground_state": {"method": "r²SCAN", "program": "dft", "energy_above_hull_meV_per_atom": 62, "magnetic_order": "none"}, "notes_on_the_results": {"notes": ["The free electrons' plasma energy is 4.57 eV (4.7 across c and 4.3 along c). The mean ε₁ first rises through zero at 1.87 eV, but with an ε₂ of 15 that is too damped to count as a plasmon. The lowest zero that is sharp, or has little loss, is the plasmon at 11.66 eV.", "Up to 8 eV, the mean ε₂ of the transitions between bands has a local peak of 7.1 at 5.5 eV. It is already over 1 at 0.3 eV, the lowest energy that is looked at, so no onset is given. A clear window, in which it stays under 1 just above the plasmon, is looked for only where the plasmon lies under 5 eV.", "At 633 nm, by axis, ε is 3.8 + 18i across c and −7.0 + 13i along c. Depending on the polarisation, it reflects 49% across c and 60% along c, a contrast of 11 points.", "The absorption of a small sphere of it in water has no strong, clear peak between 0.5 and 5 eV, but rises to 59 μm² per μm³ by 5 eV. The sphere's plasmon needs ε₁ near −3.5 and a small ε₂.", "From 1.30 eV to 2.23 eV, ε₁ is negative for one polarisation and positive for another, and that is the widest of several such stretches. But to count as hyperbolic it has to be larger in size than ε₂ in both, and no such range is 0.05 eV wide. Within that stretch it comes nearest at 1.44 eV, where ε is 4.9 + 17i across c and −14 + 17i along c."]}, "run_times": {"this_property": ["r²SCAN single point with independent-particle optics (10 atoms, 256 k-points, 128-point k-mesh for the optics, 142 bands, k·p interpolation between the k-points): 1.7 min on 4 vCPUs (AMD EPYC)."]}}